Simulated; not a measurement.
{"formula": "MgZrIrIn", "space_group": "F-43m", "property": "point defect", "of": {"defect": "Sn on In's site"}, "method": {"name": "r²SCAN supercell at one k-point, searched from several starting structures in PBEsol, corrected for its size, and set against HSE06's band edges", "program": "VASP 6.6.1, with our DFT code for the band edges and the permittivity, and pydefect 0.10.1 for the correction"}, "notes": ["Charges from +1 to −1 were calculated, in a supercell of 52 atoms whose images lie 10.4 Å apart. There, at one mean-value k-point, away from Γ, VASP relaxed ten defect structures with PBEsol, and then, with r²SCAN, the best at each charge that the defect held. A relaxation stops, often at its first step in the second functional, once it is predicted to gain under 4 meV more in the first or 8 meV in the second, and that gain is counted. One that runs out of steps may have up to 50 meV left. The size correction (after Kumagai and Oba) uses a static permittivity of 36.", "Only the nearest neighbours are listed, so longer bonds may be left out.", "The remaining notes are on the crystal's structure and ground state.", "In an intermetallic compound, boride, carbide or silicide of a transition metal, the gap in r²SCAN can be too wide as well as too narrow."], "caution": "Some of these results are doubtful; see the notes after them.", "values": {"host_band_gap_eV": 1.1, "stable_charges": [1, 0], "transition_levels": [{"charges": "+1/0", "above_valence_band_eV": 1.09, "below_conduction_band_eV": 0.01, "kind": "shallow donor"}], "formation_energy_with_fermi_level_at_valence_band_top_eV": {"+1": -0.21, "0": 0.88}, "formation_energy_with_fermi_level_in_mid_gap_eV": 0.34, "growth_for_these_energies": {"favours_the_defect": "most", "chemical_potentials_from_elements_at_0_K_eV": {"Sn": -0.63, "In": -0.27}, "in_equilibrium_with": ["the phases into which the crystal would decompose, in its place", "solid Mg₄₄Ir₇ from the Materials Project", "solid Mg₆IrIn₂ (structure by analogy)", "solid Zr₃Ir₂In₃ from OQMD", "solid MgZrIr₂ from the Materials Project", "solid Mg₂Sn from the Materials Project"]}}, "structure": {"cell": {"a": 6.596}, "sites": [["Mg", "4a", 0, 0, 0], ["Zr", "4c", 0.25, 0.25, 0.25], ["Ir", "4b", 0.5, 0.5, 0.5], ["In", "4d", 0.75, 0.75, 0.75]], "relaxed_in": "r²SCAN", "starting_structure": "a calculated one from the Open Quantum Materials Database"}, "ground_state": {"method": "r²SCAN", "program": "our DFT code", "energy_above_hull_meV_per_atom": 28, "magnetic_order": "none"}, "notes_on_the_results": {"notes": ["Aligned by the mean electrostatic potential, HSE06's valence-band top lies 0.20 eV below r²SCAN's, and its conduction-band bottom 0.02 eV above r²SCAN's, whose gap is 0.88 eV with the supercell's settings. These values leave out spin–orbit coupling, which narrows the ground state's gap by 0.02 eV. Unless it is said below, a deep level stays put while those edges move, so its depth changes by that edge's shift.", "The level (+1/0) is shallow: no deeper state of its electron was found by a search that began in PBEsol, and a hydrogen-like model with a calculated band mass of 1.1 free-electron masses binds it by roughly 0.011 eV.", "At a charge of +1, it has 4 Ir at 2.81 Å, 4 Mg at 2.89 Å and 6 Zr at 3.30 Å, where In had 4 Mg at 2.86 Å, 4 Ir at 2.86 Å and 6 Zr at 3.30 Å.", "These energies put the crystal 28 meV per atom above its competing phases of other formulas, which is within the functional's error, so it is taken as level with them, which narrows the chemical potentials' range or fixes them.", "This method can miss carriers that trap themselves on low-spin Co in its oxides, so it may miss one on Ir here, and a shallow level may in truth be deep. At a charge of −1 the extra electrons spread widely from each of the search's usual starting structures that settled in PBEsol, whose conduction band lies too low. So four distorted starting structures were relaxed again at a k-point where that band lies 0.29 eV higher. None gave a settled structure with those electrons localised in the gap. A DX centre isn't ruled out.", "With the Fermi level less than 0.21 eV above the valence-band top its energy is below zero, so it would form until it had pushed the Fermi level back."], "on_the_method": {"known_error": "Twenty donors' levels were 0.15 eV from measured ones on average, but the seven deeper than 0.1 eV were 0.4 off and the worst 1.4; formation energies were 0.5 eV off for Schottky and Frenkel pairs, nearly all in halides, and a like calculation of neutral oxygen vacancies was 0.8 eV off."}}, "run_times": {"this_property": ["Our DFT code, r²SCAN single point (4 atoms, 5×5×5 k-mesh): 4 s on 4 vCPUs (AMD EPYC).", "Our DFT code, HSE06 single point with band energies (4 atoms, 6×6×6 k-mesh, bands at 2 k-points): 23 s on 16 vCPUs (AMD EPYC).", "Our DFT code, r²SCAN single point with band energies (4 atoms, 7×7×7 k-mesh, bands at 4 k-points): 3 s on 4 vCPUs (AMD EPYC).", "Our DFT code, r²SCAN DFPT Γ-point phonons, permittivity and Born charges with their ground state (4 atoms, 6×6×6 k-mesh, further k-points of its own for the field's response): 15 s on 4 vCPUs (AMD EPYC).", "pydefect, finite-size charge corrections, 9 runs: 2 to 3 s each on 4 vCPUs (AMD EPYC), summing to 25 s.", "Its runs, timed or not, include those on the perfect crystal, and any on an element, but not those behind its hull of competing phases."]}}